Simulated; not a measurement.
{"formula": "CsRbAg2HfSe4", "space_group": "P2", "property": "refractive index and optical absorption", "method": {"name": "r²SCAN+rVV10 by independent particles, moved to HSE06's gap, without excitons, local fields, phonons or spin–orbit coupling", "program": "dft", "known_error": "In our tests on 54 crystals with direct gaps over 1.2 eV, it missed the refractive index measured below the gap by 3% on average, while Abbe numbers were about a quarter too high, and absorption near the edge was often only half the measured."}, "notes": ["The onsets share the error of HSE06's gap. In our tests on nine compounds of Cu with an early transition metal, HSE06 was usually too wide, by 0.3 eV on average, and in two such oxides of Ag it was within 0.25.", "The remaining notes are on the crystal's structure and ground state.", "r²SCAN+rVV10 puts Cu's and Ag's filled d levels too high, so such a compound's gap is typically 0.6 to 1.1 eV too narrow, and can close."], "structure": {"cell": {"a": 6.241, "b": 6.219, "c": 7.614, "beta": 112.81}, "sites": [["Cs", "1a", 0, 0, 0], ["Rb", "1c", 0.5, 0.4647, 0], ["Ag", "1b", 0, 0.7299, 0.5], ["Ag", "1d", 0.5, 0.2285, 0.5], ["Hf", "1d", 0.5, 0.7276, 0.5], ["Se", "2e", 0.1671, 0.4979, 0.286], ["Se", "2e", 0.3717, 0.9576, 0.715]], "relaxed_in": "r²SCAN+rVV10", "starting_structure": "a calculated one from the Open Quantum Materials Database"}, "values": {"refractive_index_at_long_wavelengths": 2.26, "electronic_permittivity": 5.12, "refractive_index_at_589_nm": 2.4, "refractive_index_at_589_nm_by_polarisation": {"nearly perpendicular to the ab plane": 2.38, "along b": 2.41, "at 8° from a": 2.42}, "birefringence_at_long_wavelengths": 0.036, "birefringence_at_589_nm": 0.039, "abbe_number": 12, "onset_of_direct_absorption_at_1_per_μm_eV": 3.17, "onset_above_band_gap_eV": 0.5, "onset_of_direct_absorption_at_10_per_μm_eV": 3.63, "direct_absorption_at_589_nm_per_μm": 0, "efficiency_of_an_ideal_solar_cell_0.5_μm_thick_by_direct_absorption_percent": 2.3}, "ground_state": {"method": "r²SCAN+rVV10", "program": "dft", "energy_above_hull_meV_per_atom": 2, "magnetic_order": "none"}, "notes_on_the_results": {"notes": ["Every transition is moved up by 0.58 eV, which makes the least direct gap 3.13 eV, as in HSE06. The band gap in HSE06 is 2.68 eV, and without phonons nothing is absorbed between the two.", "The transition across r²SCAN+rVV10's least direct gap, at Γ, is allowed: its Kane energy 2|p|²/m is 1.57 eV, as a mean over polarisations.", "Some polarisation reaches 1 per μm at 3.13 eV, and at 3.40 eV all of them do, a spread of 0.27 eV. The first polarisation lies perpendicular to the ab plane and the last along b, 90° apart.", "Up to 10 eV, the mean ε₂, smoothed by 0.1 eV, has peaks of 7.9 at 4.3 eV and 5.5 at 7.4 eV.", "Sunlight (AM1.5G) offers 4.2 mA/cm² above the band gap of 2.68 eV, of which a film 500 nm thick on a mirror, with no reflection at its front, absorbs 1.1 by direct transitions. With only the radiative loss of a perfect absorber with that gap, a film's efficiency would be 2.3%. With so indirect a gap a real film also absorbs with a phonon's help, as silicon does, and could be far more efficient."]}, "run_times": {"this_property": ["HSE06 single point with band energies (9 atoms, 36 k-points, bands at 7 k-points): 2.1 min on 16 vCPUs (Intel Xeon).", "r²SCAN+rVV10 single point with independent-particle optics (9 atoms, 72 k-points, 36-point k-mesh for the optics, 127 bands, k·p interpolation between the k-points): 2.0 min on 4 vCPUs (Intel Xeon).", "r²SCAN+rVV10 single point with independent-particle optics (9 atoms, 72 k-points, 1 k-point for the optics, 26 empty bands): 96 s on 4 vCPUs (Intel Xeon).", "Together these used 47 vCPU-minutes."]}}